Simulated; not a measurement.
{"formula": "Sr2Ni3AgAs4", "space_group": "P-4m2", "property": "plasma frequency and Fermi velocity", "method": {"name": "r²SCAN", "program": "The DFT code and BoltzTraP2 26.3.1", "known_error": "In our tests on 28 metals, its plasma frequencies missed the measured ones by 13% in the median and were mostly too high, most of all in the magnets Fe and FeSn, at 1.7 and 2.6 times the measured."}, "notes": ["BoltzTraP2 interpolated the bands from 720 irreducible k-points. The sums over the Fermi surface are at 300 K, without spin–orbit coupling. The plasma frequency is Drude's, unscreened. All electrons are taken to have one mean free path λ, which isn't calculated. Correlations that make electrons heavier are left out."], "values": {"plasma_frequency_eV": 3.71, "rms_fermi_velocity_1e5_m_per_s": 5.12, "resistivity_times_mean_free_path_1e-16_ohm_m2": 19.0, "lowest_plasma_frequency_eV": 2.83, "highest_plasma_frequency_eV": 4.09, "resistivity_times_mean_free_path_along_best_axis_1e-16_ohm_m2": 15.5, "resistivity_times_mean_free_path_along_worst_axis_1e-16_ohm_m2": 34.9}, "structure": {"cell": {"a": 4.299, "c": 9.888}, "sites": [["Sr", "2g", 0, 0.5, 0.2562], ["Ni", "1a", 0, 0, 0], ["Ni", "2g", 0, 0.5, 0.61], ["Ag", "1b", 0.5, 0.5, 0], ["As", "1c", 0.5, 0.5, 0.5], ["As", "1d", 0, 0, 0.5], ["As", "2g", 0, 0.5, 0.8528]], "relaxed_in": "r²SCAN", "starting_structure": "a calculated one from the Alexandria database"}, "ground_state": {"method": "r²SCAN", "program": "dft", "energy_above_hull_meV_per_atom": 50, "magnetic_order": "none"}, "notes_on_the_results": {"notes": ["The plasma frequency is 4.09 eV in the ab plane and 2.83 along c, with a root mean square of 3.71. On their own k-mesh, these sums have 0.37 states per eV and atom at the Fermi level.", "The resistivity times λ is 15.5 × 10⁻¹⁶ Ω m² in the ab plane and 34.9 along c, with a harmonic mean of 19.0."]}, "run_times": {"this_property": ["r²SCAN single point with band energies (10 atoms, 256 k-points, bands at 50 k-points): 31 s on 4 vCPUs (AMD EPYC).", "r²SCAN single point with band energies, 6 runs (10 atoms, 256 k-points): from 17 s (bands at 126 k-points) to 46 s (bands at 320 k-points) on 16 vCPUs, summing to 2.7 min.", "BoltzTraP2, band interpolation and Boltzmann transport, 4 runs (10 atoms, 5 bands): from 5 s (126 irreducible k-points) to 6 s (720 irreducible k-points) on 4 vCPUs (AMD EPYC), summing to 23 s.", "Together these used 46 vCPU-minutes."]}}